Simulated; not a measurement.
{"formula": "ScRu", "space_group": "Pm-3m", "property": "relaxed structure and ground state", "method": {"name": "AM05", "program": "VASP 6.6.1", "in_general": "The crystal is relaxed with density functional theory in VASP, a plane-wave PAW code, using AM05, a GGA functional, with spin. DFT starts from a learned potential's guess (PET-MAD or PET-OMat) where that lies near the starting structure, and from the starting structure too where the guess goes far. A few collinear magnetic orders are tried wherever a moment survives, and the relaxation keeps the starting symmetry unless such an order lowers it. All this is at 0 K, for perfectly ordered crystals, without zero-point energy, spin–orbit coupling, a Hubbard U or long-range dispersion forces. VASP gives the energies, forces and stresses, and our own optimiser moves the atoms and the cell, with the stress corrected for the finite cutoff."}, "values": {"volume_Å3_per_atom": 15.86, "density_g_per_cm3": 7.65, "formation_energy_eV_per_atom": -0.456, "band_gap_eV": 0.0, "magnetic_order": "none"}, "structure": {"cell": {"a": 3.165}, "sites": [["Sc", "1a", 0, 0, 0], ["Ru", "1b", 0.5, 0.5, 0.5]], "relaxed_in": "AM05", "starting_structure": "a measured one from the Crystallography Open Database", "before_relaxation": {"space_group": "Pm-3m", "cell": {"a": 3.203}, "sites": [["Sc", "1a", 0, 0, 0], ["Ru", "1b", 0.5, 0.5, 0.5]]}}, "measured": ["Measured at an unlisted temperature: a = 3.203 Å (Transactions of the Metallurgical Society of AIME 224, 1082, 1962; COD 1523180). The relaxed volume is 3.5% smaller."], "notes_on_the_results": {"notes": ["Relaxed ScRu: space group Pm-3m, 2 atoms in the primitive cell, 15.86 Å³ per atom, 7.65 g/cm³", "Neighbours: Sc has 8 Ru at 2.74 Å and 6 Sc at 3.17 Å. Ru has 8 Sc at 2.74 Å and 6 Ru at 3.17 Å.", "Formation energy: −0.456 eV per atom, from hcp Sc (space group P6_3/mmc) and hcp Ru (space group P6_3/mmc).", "Magnetism: no moments. No lower state came from starting with parallel or opposed spins.", "Band gap (AM05): none, so it is a metal. The density of states at the Fermi level, averaged over about 0.1 eV, is 0.97 per eV per atom."]}, "run_times": {"this_calculation": ["VASP, AM05 single point, 9 runs (light settings): from 7 s (2 atoms, 1,372 k-points) to 39 s (4 atoms, 864 k-points, spin-polarised) on 16 vCPUs, summing to 2.8 min.", "The learned potential PET-OMat, finite-difference Hessian to precondition DFT's relaxation, 2 runs (2 atoms): 11 to 12 s each on 4 vCPUs (AMD EPYC).", "VASP, AM05 relaxation, 2 runs (2 atoms, 3 steps): 38 s (1,458 k-points) and 42 s (3,456 k-points) on 16 vCPUs (AMD EPYC).", "VASP, AM05 single point with band energies (2 atoms, 1,372 k-points, bands at 140 k-points): 10 s on 16 vCPUs (AMD EPYC).", "Together these used 70 vCPU-minutes."]}}